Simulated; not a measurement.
{"formula": "SrCaSn2O6", "space_group": "Pmn2_1", "property": "lattice thermal conductivity", "of": {"temperature_K": 300}, "method": {"name": "the phonons' Boltzmann equation with three-phonon, four-phonon and isotope scattering, and wave-like tunnelling between branches, on forces from r²SCAN", "program": "The DFT code, phono3py 4.13 and FourPhonon 1.3, with our own scripts for the force constants", "known_error": "In our test of r²SCAN near 300 K on 44 crystals that are bonded in three dimensions, it lay typically 13% above single crystals' measured values and 50% above polycrystals', and one in ten was off by a factor of 2."}, "notes": ["Sr and Ca are ordered here on sites with like surroundings, over which a real sample may mix them at random. The conductivity is the ordered model's. Scattering by disorder is left out, so the disordered alloy's may be several times lower, above all where it mixes unlike masses.", "The conductivity is a mean over directions, for the perfect lattice as it is at 0 K, whether or not that survives to this temperature.", "The force constants were fitted to the forces in 70 randomly displaced supercells, with Born charges found by perturbation theory with r²SCAN.", "The strongest bonds set the cubic forces' share, which says little of a loosely held atom.", "The carriers' medians are weighted by the heat that each mode carries, and that of the free path needn't be the product of the other two. These medians follow whichever modes still carry the heat, so more scattering can raise them.", "Branches are counted from the lowest at each wavevector.", "The phonons' mesh has 315 wavevectors, and a listed mode's share of the heat is that of all its equivalent wavevectors together. The modes nearest Γ also stand for the longer waves that the mesh misses, so their shares, and those of the lowest frequencies, depend on the mesh.", "Tunnelling between branches is in the conductivity, and is left out of the shares of the heat and of the medians.", "An element's sites are numbered in the order in which the structure lists them.", "Wavevectors q are in the reciprocal axes of the conventional cell.", "The values leave out spin–orbit coupling.", "The remaining notes are on the crystal's structure and ground state.", "The gap in r²SCAN is typically 20 to 30% too narrow, by our tests."], "values": {"conductivity_W_per_m_K": 4.8, "conductivity_by_axis_W_per_m_K": {"a": 4.7, "b": 4.8, "c": 4.9}, "isotopically_pure_conductivity_W_per_m_K": 4.8, "conductivity_in_100_nm_grains_W_per_m_K": 3.3, "conductivity_by_axis_within_one_100_nm_grain_W_per_m_K": {"a": 3.3, "b": 3.4, "c": 3.3}, "frequency_below_which_heat_is_carried_in_100_nm_grains_cm-1": {"50%": 79, "90%": 377}, "percent_of_heat_by_the_lowest_three_branches_in_100_nm_grains": 63, "lattice_thermal_diffusivity_mm2_per_s": 1.9, "isochoric_heat_capacity_MJ_per_m3_K": 2.58, "heat_carriers": {"median_free_path_nm": 37, "median_speed_km_per_s": 3.4, "median_lifetime_ps": 11, "percent_of_heat_capacity_that_carries_half_the_heat": 0.45}, "frequency_below_which_heat_is_carried_cm-1": {"50%": 68, "90%": 273}, "percent_of_heat_by_frequency_cm-1": {"0 to 50": 34, "50 to 100": 42, "100 to 150": 5, "150 to 200": 6, "200 to 250": 2, "250 to 300": 2, "300 to 350": 1, "350 to 400": 1, "400 to 450": 1, "450 to 500": 1, "over 500": 5}, "percent_of_heat_by_branch": {"1": 25, "2": 22, "3": 28, "4": 1, "5": 2, "6": 1, "7 to 60": 21}, "modes_that_carry_the_most_heat": [{"branch": 3, "at": "q = (0, 0, 1/9)", "equivalent_wavevectors": 2, "frequency_cm-1": 44, "speed_km_per_s": 6.5, "lifetime_ps": 38, "percent_of_heat": 5.6}, {"branch": 3, "at": "q = (1/5, 1/7, 0)", "equivalent_wavevectors": 4, "frequency_cm-1": 79, "speed_km_per_s": 6.2, "lifetime_ps": 14, "percent_of_heat": 4.4}, {"branch": 3, "at": "q = (0, 1/7, 0)", "equivalent_wavevectors": 2, "frequency_cm-1": 56, "speed_km_per_s": 6.4, "lifetime_ps": 20, "percent_of_heat": 3.9}, {"branch": 3, "at": "q = (1/5, 0, 1/9)", "equivalent_wavevectors": 4, "frequency_cm-1": 70, "speed_km_per_s": 6.2, "lifetime_ps": 11, "percent_of_heat": 3.4}, {"branch": 3, "at": "q = (0, 1/7, 1/9)", "equivalent_wavevectors": 4, "frequency_cm-1": 71, "speed_km_per_s": 6.3, "lifetime_ps": 11, "percent_of_heat": 3.2}, {"branch": 3, "at": "q = (1/5, 0, 0)", "equivalent_wavevectors": 2, "frequency_cm-1": 56, "speed_km_per_s": 6.5, "lifetime_ps": 14, "percent_of_heat": 2.9}, {"branch": 1, "at": "q = (1/5, 0, 0)", "equivalent_wavevectors": 2, "frequency_cm-1": 31, "speed_km_per_s": 3.6, "lifetime_ps": 44, "percent_of_heat": 2.8}, {"branch": 1, "at": "q = (1/5, 1/7, 1/9)", "equivalent_wavevectors": 8, "frequency_cm-1": 49, "speed_km_per_s": 3.4, "lifetime_ps": 18, "percent_of_heat": 2.8}], "heat_capacity_weighted_anharmonic_linewidth_percent_of_frequency": 2.4, "cubic_forces_at_classical_thermal_displacements_percent_of_harmonic": 15, "four_phonon_percent_of_heat_carrying_phonons_scattering": 11, "tunnelling_percent_of_conductivity": 11}, "structure": {"cell": {"a": 7.989, "b": 5.718, "c": 5.622}, "sites": [["Sr", "2a", 0, 0.218, 0], ["Ca", "2a", 0, 0.698, 0.4785], ["Sn", "4b", 0.2493, 0.7526, 0.9925], ["O", "2a", 0, 0.2821, 0.5675], ["O", "2a", 0, 0.7719, 0.8938], ["O", "4b", 0.2009, 0.9524, 0.2926], ["O", "4b", 0.2068, 0.4676, 0.2087]], "relaxed_in": "r²SCAN", "starting_structure": "a calculated one from the Open Quantum Materials Database"}, "ground_state": {"method": "r²SCAN", "program": "dft", "energy_above_hull_meV_per_atom": 10, "magnetic_order": "none"}, "notes_on_the_results": {"notes": ["The conductivity would be 13% higher without four-phonon scattering, and unchanged in the relaxation-time approximation.", "Our own correction for the longest sound waves, which phono3py's mesh samples poorly, gives 17% of the conductivity.", "The grains' walls are taken to scatter every phonon. The conductivity in grains includes 0.54 W/(m K) of tunnelling, which was calculated again with the walls' scattering added to the modes' widths. The values by axis within one grain include tunnelling.", "Tunnelling isn't calculated again for the mean values without four-phonon scattering and with one isotope of each element, but is held at 0.54 W/(m K).", "By the fitted force constants, the lowest optical mode at Γ is 98 cm⁻¹, with 35% of its kinetic energy on Sn, 27% on O (23% on O4), 27% on Sr and 12% on Ca; and the lowest mode of the waves that double the cell, at q = (1/2, 0, 0), is 70 cm⁻¹, with 49% of its kinetic energy on Sn, 22% on Sr and 22% on O (13% on O4). A mode can be low because its atoms are heavy, so these shares needn't show which atom is held most loosely.", "A separate calculation of its harmonic spectrum, by frozen waves, found no imaginary mode at its own wavevectors."]}, "run_times": {"this_property": ["Drawing of randomly displaced supercells: 2 s on 4 vCPUs (AMD EPYC).", "r²SCAN single point, 74 runs: from 8 s (60 atoms, 6 k-points) to 26 s (100 atoms, 9 k-points) on 16 vCPUs, summing to 17 min.", "r²SCAN DFPT permittivity and Born charges with their ground state (20 atoms, 72 k-points, further k-points of its own for the field's response): 70 s on 16 vCPUs (Intel Xeon).", "phono3py and FourPhonon, phonon Boltzmann transport with three-phonon scattering and randomly sampled four-phonon processes, after a fit of force constants to given forces (20 atoms, 315 three-phonon q-points): 4.4 min on 16 vCPUs (AMD EPYC).", "Together these used 6.1 vCPU-hours."]}}